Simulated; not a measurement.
{"formula": "Ca5Y", "space_group": "Cm", "property": "relaxed structure and formation energy", "method": {"name": "r²SCAN", "program": "dft", "known_error": "On alloys and other crystals with few anions or none in our tests, it missed measured formation enthalpies by 0.05 eV per atom and volumes by 1.5% on average. Its competing phases and elements may have used any of our builds. Put on one zero, their energies agreed within 0.13 meV per atom in nine of ten, but about one magnetic run in fifty ended in another state."}, "notes": ["A learned potential took the relaxation's first steps, and DFT finished it. No distortion of lower symmetry was looked for, except any that an order of spins or orbitals brings, so the crystal may be unstable against one.", "The hull is built from a list of measured and predicted phases of these elements, in the same method. Most of those were relaxed by a learned potential and then loosely by DFT, which in a few left the potential's cell as it was.", "In our tests the cohesive energies of 22 transition metals missed by 0.4 eV per atom on average, and a compound carries its elements' errors in proportion.", "The states at the Fermi level are averaged over about 0.1 eV.", "A label such as Ca1 counts that element's sites, in the structure's order.", "The formation energy is relative to fcc Ca and hcp Y (ferromagnetic in r²SCAN, unlike the real metal; the moments lower that metal by about 40 meV per Y atom).", "r²SCAN can give a metal moments that are too large, or that the real one lacks, and can choose the wrong order."], "caution": "Some of these results are doubtful; see the notes after them.", "values": {"formation_energy_eV_per_atom": 0.053, "energy_above_hull_meV_per_atom": 53, "cohesive_energy_eV_per_atom": 2.37, "band_gap_eV": 0.0, "states_at_fermi_level_per_eV_per_atom": 0.7, "unenhanced_sommerfeld_coefficient_mJ_per_K2_per_mol_of_atoms": 1.66, "density_g_per_cm3": 1.95, "volume_Å3_per_atom": 41.09, "magnetic_order": "antiferromagnetic", "kind_of_order_is_decided_in_this_method": true, "net_moment_μB_per_formula_unit": 0.0, "dimensions_of_bonding": 3, "is_polar": true, "nearest_neighbours_Å": {"Ca–Ca": 3.78, "Ca–Y": 3.82}, "neighbours": {"Ca1": "3 Y (2 at 3.82 and 1 at 3.90 Å) and 9 Ca at 3.83 to 3.90 Å [anticuboctahedron]", "Ca2": "10 Ca at 3.78 to 3.98 Å and 2 Y at 3.83 Å [anticuboctahedron]", "Ca3": "10 Ca at 3.78 to 4.03 Å and 2 Y at 3.83 Å [anticuboctahedron]", "Ca4": "10 Ca at 3.82 to 4.03 Å and 2 Y at 3.83 Å [anticuboctahedron]", "Ca5": "11 Ca at 3.82 to 3.94 Å and 1 Y at 3.84 Å [anticuboctahedron]", "Y": "10 Ca at 3.82 to 3.90 Å and 2 Y at 3.85 Å [anticuboctahedron]"}, "lowest_mixture_of_other_formulas": [{"formula": "Ca", "share_of_atoms": 0.833}, {"formula": "Y", "share_of_atoms": 0.167}], "energy_above_that_mixture_meV_per_atom": 53}, "structure": {"cell": {"a": 14.276, "b": 3.852, "c": 9.302, "beta": 105.46}, "sites": [["Ca", "2a", 0, 0, 0], ["Ca", "2a", 0.0571, 0, 0.6201], ["Ca", "2a", 0.3293, 0, 0.6773], ["Ca", "2a", 0.385, 0, 0.275], ["Ca", "2a", 0.6663, 0, 0.3317], ["Y", "2a", 0.7198, 0, 0.9489]], "relaxed_in": "r²SCAN", "before_relaxation": {"source": "a calculated one from the Alexandria database", "space_group": "Cm", "cell": {"a": 14.316, "b": 3.808, "c": 9.154, "beta": 105.86}, "sites": [["Ca", "2a", 0, 0, 0], ["Ca", "2a", 0.0535, 0, 0.6214], ["Ca", "2a", 0.3252, 0, 0.6807], ["Ca", "2a", 0.3841, 0, 0.2726], ["Ca", "2a", 0.6642, 0, 0.3319], ["Y", "2a", 0.7179, 0, 0.9483]]}}, "notes_on_the_results": {"notes": ["Another structure of this formula, one from Alexandria in space group P4/mmm, is level with the crystal, and has nearly the same volume.", "In its magnetic order, a distortion shifts atoms by up to 0.04 Å, which is averaged out in the structure that is given."]}, "run_times": {"relaxation_and_ground_state": ["The learned potential PET-MAD, first guess at the structure, which DFT may not use (6 atoms): 6 s on 4 vCPUs (AMD EPYC).", "r²SCAN single point, 2 runs (6 atoms): 26 s (200 k-points, light settings) and 37 s (36 k-points, spin-polarised) on 4 vCPUs (Intel Xeon).", "r²SCAN single point, 12 runs (spin-polarised, light settings): from 34 s (6 atoms, 240 k-points) to 2.1 min (24 atoms, 60 k-points) on 16 vCPUs (Intel Xeon), summing to 11 min.", "r²SCAN relaxation, 6 runs (spin-polarised): from 66 s (6 atoms, 144 k-points, 5 steps) to 5.0 min (24 atoms, 48 k-points, 5 steps) on 16 vCPUs (Intel Xeon), summing to 15 min.", "r²SCAN single point with band energies (24 atoms, 108 k-points, bands at 100 k-points, spin-polarised): 7.7 min on 16 vCPUs (Intel Xeon).", "Together these used 9.2 vCPU-hours."]}}